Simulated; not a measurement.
{"formula": "Sm4Mg3Co2", "space_group": "P2/m", "property": "vacancy", "of": {"defect": "Mg vacancy", "site": ["Mg", "1b", 0, 0.5, 0], "charge": 0}, "method": {"name": "r²SCAN supercell, relaxed in a fixed cell", "program": "our DFT code", "known_error": "In 25 pure metals the vacancy's energy was 0.3 eV from the measured one on average and up to 1.1 eV off; no alloy or metallic compound was checked, and of magnetic compounds only two oxides, whose O vacancies were 0.3 and 0.9 eV too high."}, "notes": ["It is in an antiferromagnetic supercell of 72 atoms that repeats every 10.7 Å.", "The 4f electrons of Sm are held in the core, so their moments are left out, and their number can't change beside a vacancy.", "In the compound the chemical potential of Mg is at most its element's, and wherever it is lower, the vacancy costs less by as much.", "An element's sites are numbered in the order in which the structure lists them.", "The remaining notes are on the crystal's structure and ground state.", "Sm is calculated as trivalent, with its 4f electrons held in the core, so their moment and levels are left out. Its PAW file is pslibrary's, regenerated with an added f projector that was set by agreement with VASP.", "r²SCAN puts the magnetic metals Cr, Fe and Co too low in energy beside many of their compounds, so one that has been made can seem unstable, most of all where that element is among its competing phases.", "r²SCAN can give a metal moments that are too large, or that the real one lacks, and can choose the wrong order."], "caution": "The crystal's structure or ground state is in some doubt; see the notes after the results.", "structure": {"cell": {"a": 7.696, "b": 3.686, "c": 8.446, "beta": 109.19}, "sites": [["Sm", "2m", 0.093, 0, 0.7216], ["Sm", "2m", 0.393, 0, 0.1809], ["Mg", "1b", 0, 0.5, 0], ["Mg", "2n", 0.2967, 0.5, 0.5022], ["Co", "2n", 0.3531, 0.5, 0.8993]], "relaxed_in": "r²SCAN", "starting_structure": "a calculated one from the Materials Project"}, "values": {"formation_energy_with_its_atom_put_in_its_element_eV": 1.19, "the_same_with_no_atom_moved_eV": 1.45, "element_as": "hcp Mg (space group P6_3/mmc)", "change_of_net_moment_without_4f_moments_muB": 0.4}, "ground_state": {"method": "r²SCAN", "program": "our DFT code", "energy_above_hull_meV_per_atom": 18, "magnetic_order_without_4f_moments": "antiferromagnetic", "kind_of_order_is_decided_in_this_method": false}, "notes_on_the_results": {"notes": ["Of the sites that DFT relaxed, the cheapest is Mg1.", "Relaxing moves the nearest atoms: 2 Co by 0.13 Å outwards; 8 Sm by between 0.18 Å inwards and 0.01 Å outwards; 2 Mg by 0.16 Å outwards.", "A learned potential (PET-OMat) gave DFT its first guesses, and found no other low minimum by pushing the atoms around this vacancy. Also relaxed: Mg2, 0.09 eV higher (its largest move is Co's 0.16 Å).", "The remaining notes are on the crystal's structure and ground state.", "The magnetic order is undecided, since the lowest states are too close to rank with confidence."]}, "run_times": {"this_property": ["The learned potential PET-OMat, relaxations of a supercell with a vacancy (71 atoms, 2 defect positions): 34 s on 16 vCPUs (Intel Xeon).", "Our DFT code, r²SCAN relaxation in a fixed cell, 3 runs (12 k-points, spin-polarised): from 1.7 min (72 atoms, 4 steps) to 4.8 min (71 atoms, 4 steps) on 16 vCPUs (AMD EPYC), summing to 9.2 min.", "Our DFT code, r²SCAN single point, 6 runs (spin-polarised): from 19 s (18 atoms, 48 k-points) to 22 min (71 atoms, 96 k-points) on 16 vCPUs (AMD EPYC), summing to 42 min.", "Together these used 14 vCPU-hours.", "Its runs, timed or not, include those on the perfect crystal, but not any shared ones behind its element's energy."]}}